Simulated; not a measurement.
{"material": "amorphous SiO₂/largely crystalline HfO₂ with an oxide layer of 50% Ag and 50% Ba", "family": "dipole layers between amorphous silica and largely crystalline hafnia", "design": {"dopant": "Ag", "codopant": "Ba", "share": 50}, "added_cations_1e14_per_cm2": {"Ag": 3.63, "Ba": 3.63}, "method": "Learned potentials made this structure. NEP89 quenched the two films, and PET-MAD relaxed them, and then, with every mass set to 25 u, melted the middle of the stack at 5000 K, held it at 3200 K for 4.5 ps, cooled it to 1400 K in 9 ps and then to 100 K, and relaxed it. r²SCAN at 500 eV (PAW, Γ point, dipole correction) then relaxed it for up to 12 steps, towards 0.12 eV/Å. Atoms tagged 0 stayed where the potentials put them, and those tagged 2 moved as one body. The undoped stacks' and crystalline oxides' values were calculated beforehand in the DFT code, with the same PAW files. A threshold shift is the vacuum step of a blank, which is the same stack with a layer of HfO₂, less this stack's.", "check_against_measurements": "This method missed its check: for six elements, differences between mean shifts were 0.32 V off, where 0.25 was allowed and predicting no change gives 0.44. That supports a large change's direction, and not its size. The other quantities are unchecked. No measured shift was compared for Ag. No measured shift was compared for Ba.", "limits": "There is no silicon channel, gate metal or fixed charge, and the layer was put at the interface by hand. The potentials have no explicit long-range electrostatics. PET-MAD's energies favour large dipoles more than r²SCAN's do, so it probably exaggerates differences between layers. The slab's free faces can set its gap. The melt's height is fixed by an assumed volume for each oxide, which the added thickness mostly repeats.", "note": "This is one small glass. Its step scatters from glass to glass by 0.6 to 1.2 V, depending on the layer, so only the mean of many is a prediction. A state's shares are as the DFT code divides it among the atoms, and another division would give other shares.", "zero_of_the_shifts": "The blank only adds HfO₂ to HfO₂, which should shift nothing, yet its vacuum step lies 0.26 ± 0.05 V from that of the stack with no layer, for an unknown cause. So the zero of these shifts is unsure by about that much, and those from the blank were mostly more negative than the measured ones.", "threshold_shift_of_all_cells_V": {"mean": -1.157, "standard_error": 0.089, "cells": 121, "mean_from_the_stack_with_no_layer": -0.899}, "r2SCAN": {"vacuum_step_hafnia_less_silica_eV": -1.903, "slab_gap_eV": 2.515, "highest_filled_state_shares": {"Si": 0.03, "O": 0.41, "Hf": 0.0, "Ag": 0.56, "Ba": 0.0}, "lowest_empty_state_shares": {"Si": 0.05, "O": 0.43, "Hf": 0.03, "Ag": 0.46, "Ba": 0.03}, "threshold_shift_V": -0.18, "largest_force_left_eV_per_angstrom": 0.089, "dopants": {"Ag": {"effective_coordination_number": 3.64, "oxygen_bond_angstrom": 2.379, "share_of_its_oxygens_on_Si": 0.94, "share_of_its_oxygens_on_Hf": 0.31}, "Ba": {"effective_coordination_number": 6.16, "oxygen_bond_angstrom": 2.752, "share_of_its_oxygens_on_Si": 0.58, "share_of_its_oxygens_on_Hf": 0.58}}, "Si_O_Si_bridges": 42, "oxygens_on_one_Si": 13, "O_O_bonds": 0}, "structure_from_the_learned_potentials": {"cell_angstrom": [10.5, 10.5, 29.0], "elements": "Si Si Si O O Si O Si O O O O O Si O Si O Si O O O Si O O Si O O O O O Si Si Si O Si Si O Si O O O O Si O Si O O O O O Si Si O O O Si Si O O O Si O O Si O O O O O O O O Hf O O O Hf O O O O O O O O O O O Hf Hf O O O O Hf O Hf Hf Hf Hf Hf O O O O Hf O Hf O Hf Hf O O O O Hf O O Hf O Hf Hf Hf O O Hf Hf O Hf Hf O O O O Hf O O O O O O O O O Ag Ag O O Ba Ba Ag Ag O O Ba O O Ba", "tags": "10000010011110101010001000001111110011000001101000111111111011110110100012221221221222211111122111212121121212221121112221122111221221211122122111111111111111", "positions_angstrom": [[5.533, 7.4, 13.694], [4.351, 6.326, 8.777], [2.448, 8.462, 7.928], [2.838, 4.144, 6.088], [7.627, 9.33, 5.23], [5.653, 1.527, 7.678], [5.121, 0.819, 9.018], [7.677, 0.293, 5.925], [6.146, 0.677, 6.358], [9.815, 5.272, 14.395], [0.368, 6.237, 10.121], [3.995, 6.241, 10.375], [7.06, 7.538, 13.31], [7.079, 5.138, 6.031], [7.538, 2.255, 12.668], [1.261, 4.443, 6.338], [1.759, 4.107, 10.331], [0.442, 7.311, 6.279], [4.326, 9.47, 10.732], [1.574, 8.473, 6.545], [0.241, 3.421, 5.537], [9.214, 2.897, 5.853], [1.467, 4.87, 12.895], [8.537, 1.519, 5.194], [8.112, 7.9, 5.861], [5.745, 7.101, 8.619], [7.882, 7.853, 7.482], [10.353, 6.924, 7.73], [1.829, 2.342, 12.313], [0.456, 0.241, 11.43], [10.156, 7.497, 9.275], [9.497, 10.345, 10.742], [2.173, 3.866, 11.841], [9.611, 3.965, 10.037], [7.291, 6.694, 8.471], [4.309, 4.074, 6.767], [4.524, 8.652, 13.281], [7.348, 0.694, 12.895], [3.362, 9.729, 8.276], [4.557, 2.524, 7.079], [8.149, 4.062, 5.469], [8.451, 0.153, 7.343], [8.473, 1.536, 8.211], [9.634, 8.875, 10.089], [3.86, 0.01, 9.565], [7.405, 5.312, 7.622], [1.334, 8.375, 9.138], [3.285, 7.091, 7.843], [7.002, 2.208, 8.281], [9.685, 7.836, 5.426], [4.447, 9.914, 12.308], [0.854, 4.932, 14.434], [8.446, 6.778, 9.607], [3.797, 4.053, 11.886], [1.774, 5.92, 15.367], [9.813, 10.16, 16.545], [1.926, 0.883, 11.612], [9.042, 0.999, 9.661], [7.856, 4.037, 19.647], [4.376, 4.826, 8.201], [4.794, 5.324, 11.513], [8.386, 10.312, 11.951], [6.227, 4.89, 11.061], [0.431, 4.63, 9.512], [0.984, 4.418, 7.958], [2.71, 0.968, 10.188], [2.957, 0.07, 12.616], [9.368, 2.627, 7.451], [7.376, 0.301, 14.478], [7.318, 6.586, 5.296], [1.026, 5.926, 5.7], [5.529, 4.662, 5.841], [1.391, 9.909, 19.623], [3.887, 6.393, 21.983], [6.375, 1.147, 23.742], [3.888, 9.893, 21.985], [7.198, 2.138, 19.7], [6.417, 6.394, 21.786], [1.17, 6.389, 21.807], [5.244, 5.055, 20.107], [6.374, 4.645, 23.74], [3.575, 1.14, 23.803], [5.413, 1.189, 20.086], [8.814, 8.141, 23.806], [1.129, 4.64, 23.763], [6.374, 8.15, 23.736], [9.144, 2.886, 21.991], [5.293, 1.452, 15.995], [3.874, 1.059, 17.4], [5.861, 9.708, 19.605], [2.724, 0.305, 16.142], [0.628, 1.252, 19.965], [9.227, 6.677, 18.667], [6.416, 9.9, 21.782], [2.426, 6.39, 23.386], [0.039, 9.503, 15.274], [3.728, 6.351, 19.534], [2.426, 4.424, 16.722], [10.262, 1.138, 22.286], [8.835, 8.717, 18.862], [7.667, 9.892, 23.37], [10.371, 8.356, 20.194], [1.171, 9.892, 21.805], [6.791, 4.622, 15.223], [2.489, 4.884, 20.08], [2.426, 2.889, 23.386], [0.871, 4.753, 18.07], [10.259, 4.638, 22.288], [3.671, 5.953, 17.58], [7.667, 6.391, 23.373], [2.426, 9.891, 23.387], [9.144, 9.889, 21.989], [4.714, 8.09, 20.156], [2.667, 2.711, 18.034], [6.419, 2.89, 21.783], [1.399, 3.255, 19.651], [6.589, 5.919, 17.84], [7.84, 0.134, 19.445], [7.667, 2.888, 23.372], [3.574, 8.14, 23.802], [5.006, 4.643, 22.267], [5.475, 5.537, 16.268], [7.107, 5.845, 19.699], [1.171, 2.885, 21.804], [3.89, 2.892, 21.987], [0.523, 6.268, 19.529], [7.035, 0.634, 16.501], [2.057, 7.566, 19.156], [5.004, 8.144, 22.264], [5.007, 1.143, 22.266], [5.622, 10.096, 17.676], [1.13, 8.142, 23.763], [8.813, 4.638, 23.804], [0.153, 9.762, 17.953], [10.26, 8.141, 22.288], [8.385, 9.326, 16.938], [7.188, 8.065, 19.657], [5.126, 7.229, 15.262], [1.131, 1.142, 23.763], [8.817, 1.137, 23.805], [10.373, 4.476, 20.274], [9.144, 6.39, 21.994], [3.573, 4.642, 23.801], [7.068, 2.23, 17.779], [1.091, 1.299, 14.97], [8.755, 8.532, 14.257], [4.148, 4.076, 15.844], [5.722, 0.389, 12.461], [8.84, 4.15, 16.654], [2.547, 8.32, 15.953], [7.53, 3.064, 10.532], [2.204, 7.564, 11.105], [9.214, 1.158, 16.459], [4.803, 6.145, 12.914], [5.328, 2.932, 13.894], [1.173, 3.539, 15.288], [3.151, 10.35, 18.948], [8.566, 5.567, 12.102]]}, "structure_after_r2SCAN": {"cell_angstrom": [10.5, 10.5, 29.0], "elements": "Si Si Si O O Si O Si O O O O O Si O Si O Si O O O Si O O Si O O O O O Si Si Si O Si Si O Si O O O O Si O Si O O O O O Si Si O O O Si Si O O O Si O O Si O O O O O O O O Hf O O O Hf O O O O O O O O O O O Hf Hf O O O O Hf O Hf Hf Hf Hf Hf O O O O Hf O Hf O Hf Hf O O O O Hf O O Hf O Hf Hf Hf O O Hf Hf O Hf Hf O O O O Hf O O O O O O O O O Ag Ag O O Ba Ba Ag Ag O O Ba O O Ba", "tags": "10000010011110101010001000001111110011000001101000111111111011110110100012221221221222211111122111212121121212221121112221122111221221211122122111111111111111", "positions_angstrom": [[5.565, 7.412, 13.624], [4.351, 6.326, 8.777], [2.448, 8.462, 7.928], [2.838, 4.144, 6.088], [7.627, 9.33, 5.23], [5.653, 1.527, 7.678], [5.132, 0.816, 9.018], [7.677, 0.293, 5.925], [6.146, 0.677, 6.358], [9.928, 5.476, 14.375], [0.362, 6.216, 10.114], [3.993, 6.249, 10.371], [7.072, 7.563, 13.176], [7.079, 5.138, 6.031], [7.649, 2.162, 12.676], [1.261, 4.443, 6.338], [1.765, 4.08, 10.282], [0.442, 7.311, 6.279], [4.339, 9.468, 10.718], [1.574, 8.473, 6.545], [0.241, 3.421, 5.537], [9.214, 2.897, 5.853], [1.473, 4.918, 12.794], [8.537, 1.519, 5.194], [8.112, 7.9, 5.861], [5.745, 7.101, 8.619], [7.882, 7.853, 7.482], [10.353, 6.924, 7.73], [1.812, 2.351, 12.28], [0.483, 0.225, 11.401], [10.171, 7.481, 9.267], [9.532, 10.33, 10.696], [2.177, 3.864, 11.791], [9.608, 3.947, 10.032], [7.291, 6.694, 8.471], [4.309, 4.074, 6.767], [4.529, 8.662, 13.271], [7.414, 0.601, 12.849], [3.362, 9.729, 8.276], [4.557, 2.524, 7.079], [8.149, 4.062, 5.469], [8.451, 0.153, 7.343], [8.473, 1.536, 8.211], [9.658, 8.875, 10.026], [3.87, 0.008, 9.556], [7.405, 5.312, 7.622], [1.362, 8.34, 9.153], [3.285, 7.091, 7.843], [7.002, 2.208, 8.281], [9.685, 7.836, 5.426], [4.469, 9.917, 12.286], [0.946, 5.037, 14.355], [8.449, 6.776, 9.604], [3.795, 4.049, 11.852], [1.974, 5.966, 15.228], [9.977, 10.132, 16.381], [1.941, 0.888, 11.585], [9.071, 1.002, 9.646], [8.073, 4.033, 19.522], [4.376, 4.826, 8.201], [4.787, 5.328, 11.497], [8.415, 10.228, 11.883], [6.219, 4.856, 11.076], [0.423, 4.615, 9.5], [0.984, 4.418, 7.958], [2.727, 0.982, 10.166], [2.999, 0.111, 12.588], [9.368, 2.627, 7.451], [7.493, 0.127, 14.4], [7.318, 6.586, 5.296], [1.026, 5.926, 5.7], [5.529, 4.662, 5.841], [1.563, 9.905, 19.453], [4.12, 6.383, 21.822], [6.607, 1.137, 23.581], [4.12, 9.883, 21.824], [7.382, 2.14, 19.532], [6.65, 6.384, 21.625], [1.403, 6.379, 21.646], [5.458, 5.06, 19.939], [6.606, 4.635, 23.579], [3.808, 1.13, 23.642], [5.599, 1.183, 19.937], [9.047, 8.131, 23.645], [1.362, 4.63, 23.602], [6.607, 8.14, 23.575], [9.377, 2.876, 21.83], [5.49, 1.459, 15.847], [4.032, 1.094, 17.219], [6.018, 9.699, 19.438], [2.893, 0.366, 15.958], [0.808, 1.242, 19.822], [9.391, 6.674, 18.526], [6.649, 9.89, 21.621], [2.659, 6.38, 23.225], [0.215, 9.49, 15.118], [3.906, 6.324, 19.396], [2.581, 4.434, 16.564], [10.494, 1.128, 22.125], [9.011, 8.724, 18.71], [7.9, 9.882, 23.209], [10.563, 8.358, 20.033], [1.404, 9.882, 21.644], [6.92, 4.645, 14.987], [2.706, 4.84, 19.952], [2.659, 2.879, 23.225], [1.058, 4.779, 17.93], [10.492, 4.628, 22.127], [3.859, 5.919, 17.449], [7.9, 6.381, 23.212], [2.659, 9.881, 23.226], [9.376, 9.879, 21.828], [4.892, 8.078, 19.995], [2.82, 2.717, 17.866], [6.652, 2.88, 21.622], [1.588, 3.258, 19.488], [6.82, 5.79, 17.648], [8.016, 0.133, 19.261], [7.9, 2.878, 23.211], [3.807, 8.13, 23.641], [5.238, 4.633, 22.106], [5.63, 5.49, 16.113], [7.315, 5.834, 19.513], [1.404, 2.875, 21.643], [4.122, 2.882, 21.826], [0.69, 6.269, 19.365], [7.197, 0.606, 16.376], [2.24, 7.54, 18.975], [5.237, 8.134, 22.103], [5.24, 1.133, 22.105], [5.776, 10.077, 17.518], [1.363, 8.132, 23.602], [9.046, 4.628, 23.643], [0.331, 9.755, 17.789], [10.493, 8.131, 22.127], [8.569, 9.276, 16.789], [7.346, 8.056, 19.454], [5.258, 7.23, 15.21], [1.364, 1.132, 23.602], [9.05, 1.127, 23.644], [10.582, 4.481, 20.122], [9.377, 6.38, 21.833], [3.806, 4.632, 23.64], [7.225, 2.253, 17.632], [1.191, 1.337, 14.803], [8.866, 8.442, 14.144], [4.297, 4.018, 15.72], [5.772, 0.359, 12.437], [8.967, 4.2, 16.52], [2.715, 8.336, 15.937], [7.552, 3.032, 10.563], [2.146, 7.481, 11.153], [9.36, 1.126, 16.318], [4.791, 6.155, 12.892], [5.419, 2.915, 13.721], [1.219, 3.621, 15.188], [3.31, 10.337, 18.747], [8.576, 5.582, 12.074]]}, "run_times": ["melt and quench of 2 cells with the learned potential PET-MAD, 64 runs (158 atoms): 1,926 to 5,491 s each on 4 vCPUs (AMD EPYC, Intel Xeon).", "r²SCAN relaxation, 122 runs (158 atoms): 113 to 1,238 s each on 16 vCPUs (AMD EPYC, Intel Xeon).", "HSE06 single point, 3 runs (158 atoms): 436 to 869 s each on 16 vCPUs (AMD EPYC, Intel Xeon)."]}